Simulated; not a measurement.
{"formula": "PbHgBr4", "space_group": "C2/m", "property": "band gap", "method": {"name": "HSE06, without phonons or spin–orbit coupling, but for the values that name the coupling", "program": "dft", "known_error": "In our tests on 150 semiconductors to which it gave 1 to 4 eV, HSE06 missed the measured gap by 0.3 eV on average, and was up to about 1 eV too narrow in ionic ones."}, "notes": ["HSE06's band edges were sought on its k-mesh, at points where the ground state's bands lie at or near their edges, and where its own levels pointed to a narrower gap. So a place that symmetry doesn't fix is usually taken from those bands, and is only rough.", "The change that spin–orbit coupling makes to the gap is from HSE06 made self-consistent with it.", "In our tests on five halides of Tl or Pb, HSE06's gap with the coupling was 0.4 to 1.0 eV narrower than the measured one.", "Coordinates of k are in the reciprocal axes of the conventional cell."], "structure": {"cell": {"a": 14.442, "b": 4.208, "c": 7.342, "beta": 119.67}, "sites": [["Pb", "2a", 0, 0, 0], ["Hg", "2d", 0, 0.5, 0.5], ["Br", "4i", 0.1288, 0, 0.7763], ["Br", "4i", 0.3691, 0, 0.6801]], "relaxed_in": "r²SCAN+rVV10", "starting_structure": "a calculated one, made by putting other elements into a structure from the Materials Project or the Crystallography Open Database and relaxing it with the learned potential PET-OMat"}, "values": {"band_gap_eV": 2.52, "gap_type": "indirect", "valence_top_at": "zone-boundary point k = (0, 0, 0.5)", "conduction_bottom_at": "Γ", "least_direct_gap_eV": 3.1, "least_direct_gap_at": "near k = (0.06, 0, 0.06)", "band_gap_with_spin_orbit_eV": 2.47, "least_direct_gap_with_spin_orbit_eV": 3.04}, "ground_state": {"method": "r²SCAN+rVV10", "program": "dft", "energy_above_hull_meV_per_atom": 46, "band_gap_eV": 1.93, "band_gap_with_spin_orbit_eV": 1.9, "magnetic_order": "none"}, "run_times": {"this_property": ["HSE06 single point with band energies, 2 runs (6 atoms): 9 s (30 k-points, bands at 2 k-points) and 14 s (48 k-points, bands at 7 k-points) on 16 vCPUs (Intel Xeon).", "HSE06+SOC single point with band energies (6 atoms, 30 k-points, bands at 2 k-points): 75 s on 16 vCPUs (Intel Xeon).", "Together these used 26 vCPU-minutes."]}}